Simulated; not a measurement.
{"formula": "Ba2AuSb", "space_group": "Fm-3m", "property": "Seebeck coefficient against doping and temperature", "of": {"carriers": "electrons"}, "method": {"name": "Boltzmann equation at a constant relaxation time, on r²SCAN's bands with spin–orbit coupling and without rVV10", "program": "The DFT code and BoltzTraP2 26.3.1", "known_error": "In our tests on 18 doped crystals with gaps under 1 eV in r²SCAN, it missed 76 measured coefficients by 24 μV/K in the median, and nine in ten by under 100."}, "notes": ["BoltzTraP2 interpolated the bands from 282 k-points that symmetry leaves distinct, and misses further points near the edges by about 1 meV.", "Each mass is that of one parabolic band with as many electrons and the same conductivity or Seebeck coefficient. Those are of the electrons alone, and count the undoped crystal's own among them.", "While one sign of carrier conducts, the coefficient depends on how the relaxation time changes with energy, and not on its length. The second set of values has scattering in proportion to the density of states, which in doped crystals missed measurements by more, nearly always falling short, and sometimes had the wrong sign.", "The highest power factor is sought among the dopings of 10¹⁷ to 10²¹ per cm³ that give the coefficient the carriers' own sign, and leave the Fermi level within 0.5 eV of the gap.", "Doping only moves the Fermi level in the static crystal's bands, which is crude at 10²¹ per cm³. Phonon drag and polarons are left out, and whether the crystal can be so doped or so heated isn't calculated.", "The remaining notes are on the crystal's structure and ground state.", "Without spin–orbit coupling, a narrow gap in r²SCAN+rVV10 of a compound of Sb, Te, Hg or Tl can be too wide as well as too narrow."], "caution": "Some of these results are doubtful; see the notes after them.", "structure": {"cell": {"a": 8.199}, "sites": [["Ba", "8c", 0.25, 0.25, 0.25], ["Au", "4a", 0, 0, 0], ["Sb", "4b", 0.5, 0.5, 0.5]], "relaxed_in": "r²SCAN+rVV10", "starting_structure": "a calculated one from the Open Quantum Materials Database"}, "values": {"net_doping_per_cm3": [1e+18, 1e+19, 1e+20, 1e+21], "seebeck_coefficient_microvolt_per_K": {"300 K": [-489, -294, -124, -40], "600 K": [-591, -395, -210, -77], "900 K": [-279, -448, -269, -110]}, "seebeck_coefficient_with_scattering_by_density_of_states_microvolt_per_K": {"300 K": [-431, -238, -74, 18], "600 K": [-519, -323, -135, 5], "900 K": [-331, -372, -187, -24]}, "conductivity_over_relaxation_time_1e18_per_ohm_m_s": {"300 K": [0.14, 1.4, 13, 83], "600 K": [0.12, 1.2, 11, 72], "900 K": [0.21, 0.94, 8.7, 60]}, "undoped_seebeck_coefficient_microvolt_per_K": {"600 K": -134, "900 K": -53}, "undoped_seebeck_coefficient_with_scattering_by_density_of_states_microvolt_per_K": {"600 K": -312, "900 K": -178}, "undoped_conductivity_over_relaxation_time_1e18_per_ohm_m_s": {"600 K": 0.0069, "900 K": 0.18}, "undoped_carriers_of_each_sign_per_cm3": {"600 K": 3.4e+16, "900 K": 1.1e+18}, "fermi_level_above_the_conduction_band_bottom_eV": {"300 K": [-0.08, -0.02, 0.07, 0.26], "600 K": [-0.23, -0.11, 0.03, 0.23], "900 K": [-0.37, -0.23, -0.04, 0.2]}, "conductivity_mass_in_electron_masses": {"300 K": [0.2, 0.2, 0.21, 0.34], "600 K": [0.24, 0.24, 0.25, 0.39], "900 K": [0.31, 0.31, 0.32, 0.47]}, "seebeck_mass_in_electron_masses": {"300 K": [0.96, 0.97, 1.0, 1.4], "600 K": [1.1, 1.1, 1.1, 1.3], "900 K": [1.2, 1.2, 1.2, 1.3]}, "highest_power_factor_over_relaxation_time_1e10_W_per_m_K2_s": {"300 K": 20, "600 K": 56, "900 K": 84}, "doping_at_that_power_factor_per_cm3": {"300 K": 9e+19, "600 K": 3e+20, "900 K": 4e+20}, "seebeck_coefficient_at_that_power_factor_microvolt_per_K": {"300 K": -128, "600 K": -139, "900 K": -162}, "gap_of_these_bands_eV": 0.83}, "ground_state": {"method": "r²SCAN+rVV10", "program": "dft", "energy_above_hull_meV_per_atom": 13, "magnetic_order": "none"}, "notes_on_the_results": {"notes": ["The undoped crystal's own electrons and holes change the coefficient by 10 μV/K or more up to 10¹⁹ per cm³ at 900 K, and the second set's often at heavier doping and lower temperature too. Those values hang on the gap, and on giving electrons and holes the same relaxation time. r²SCAN usually makes a gap too narrow. HSE06 gives these bands a gap of 0.90 eV.", "The bands have a gap of 0.83 eV, against a gap of 0.89 eV without spin–orbit coupling.", "Within 0.3 eV of their bottom, the conduction bands have minima at a point near k = (0.44, 0, 0) (6 valleys) and at L (4 valleys, 0.14 eV higher). Here k is in the reciprocal axes of the conventional cell. Valleys with a barrier of under 15 meV between them count as one.", "The undoped values hang on the gap, and the coefficient above all on the assumption that electrons and holes have the same relaxation time. At 600 K they hold only for a perfect crystal, since a real one's defects can outnumber so few carriers. At 300 K the gap is too wide for the sums to give them."]}, "run_times": {"this_property": ["r²SCAN single point, 2 runs (4 atoms): 6 s (4×4×4 k-mesh) and 7 s (7×7×7 k-mesh) on 4 vCPUs (AMD EPYC).", "r²SCAN single point with band energies, 5 runs (4 atoms, 4×4×4 k-mesh): from 7 s (bands at 11 k-points) to 10 s (bands at 39 k-points) on 4 vCPUs (AMD EPYC), summing to 44 s.", "r²SCAN+SOC single point with band energies (4 atoms, 4×4×4 k-mesh, bands at 20 k-points): 16 s on 4 vCPUs (Intel Xeon).", "r²SCAN+SOC single point with band energies, 3 runs (4 atoms, 4×4×4 k-mesh): from 4 s (bands at 90 k-points) to 11 s (bands at 68 k-points) on 16 vCPUs, summing to 21 s.", "BoltzTraP2, band interpolation and Boltzmann transport (4 atoms, 6 bands, 282 irreducible k-points): 10 s on 4 vCPUs (Intel Xeon).", "BoltzTraP2, band interpolation and search for valleys (4 atoms, 6 bands, 282 irreducible k-points): 10 s on 4 vCPUs (Intel Xeon).", "Together these used 12 vCPU-minutes."]}}